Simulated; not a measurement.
{"formula": "CoRuS2", "space_group": "P-4m2", "property": "relaxed structure and formation energy", "method": {"name": "r²SCAN+rVV10", "program": "dft", "known_error": "On layered crystals in our tests, it missed measured formation enthalpies by 0.08 eV per atom and volumes by 1.9% on average. Its competing phases and elements may have used any of our builds. Put on one zero, their energies agreed within 0.13 meV per atom in nine of ten, but about one magnetic run in fifty ended in another state."}, "notes": ["A learned potential took the relaxation's first steps, and DFT finished it. No distortion of lower symmetry was looked for, except any that an order of spins or orbitals brings, so the crystal may be unstable against one.", "The hull is built from a list of measured and predicted phases of these elements, in the same method. Most of those were relaxed by a learned potential and then loosely by DFT, which in a few left the potential's cell as it was.", "In our tests the cohesive energies of 22 transition metals missed by 0.4 eV per atom on average, and a compound carries its elements' errors in proportion.", "The states at the Fermi level are averaged over about 0.1 eV.", "Our list of phases has no other structure of this formula, so none was compared.", "r²SCAN puts the magnetic metals Cr, Fe and Co too low in energy beside many of their compounds, so this crystal's energy above the hull may be too high."], "values": {"formation_energy_eV_per_atom": -0.366, "energy_above_hull_meV_per_atom": 189, "cohesive_energy_eV_per_atom": 4.83, "band_gap_eV": 0.0, "states_at_fermi_level_per_eV_per_atom": 0.33, "unenhanced_sommerfeld_coefficient_mJ_per_K2_per_mol_of_atoms": 0.78, "density_g_per_cm3": 5.54, "volume_Å3_per_atom": 16.81, "magnetic_order": "none", "dimensions_of_bonding": 2, "is_polar": false, "nearest_neighbours_Å": {"Co–S": 2.24, "Ru–S": 2.24}, "neighbours": {"Co": "4 S at 2.24 Å and 4 Ru at 2.60 Å [CoS₄ tetrahedron]", "Ru": "4 S at 2.24 Å and 4 Co at 2.60 Å [RuS₄ tetrahedron]", "S": "2 Co at 2.24 Å and 2 Ru at 2.24 Å"}, "shortest_distances_of_other_pairs_Å": {"Co–Co": 3.68, "Ru–Ru": 3.68}, "lowest_mixture_of_other_formulas": [{"formula": "RuS2", "space_group": "Pa-3", "share_of_atoms": 0.75, "formation_energy_eV_per_atom": -0.74, "structure_is_from": "the Materials Project"}, {"formula": "Co", "share_of_atoms": 0.25}], "energy_above_that_mixture_meV_per_atom": 189}, "structure": {"cell": {"a": 3.681, "c": 4.961}, "sites": [["Co", "1a", 0, 0, 0], ["Ru", "1b", 0.5, 0.5, 0], ["S", "2g", 0, 0.5, 0.2556]], "relaxed_in": "r²SCAN+rVV10", "before_relaxation": {"source": "a calculated one from the Alexandria database", "space_group": "P-4m2", "cell": {"a": 3.717, "c": 5.484}, "sites": [["Co", "1a", 0, 0, 0], ["Ru", "1b", 0.5, 0.5, 0], ["S", "2g", 0, 0.5, 0.2338]]}}, "notes_on_the_results": {"notes": ["Through its 4 S, Co shares edges with 4 Ru, and corners with 4 Co (Co–S–Co 111°). Through its 4 S, Ru shares edges with 4 Co, and corners with 4 Ru (Ru–S–Ru 111°).", "The strongest bonds, judged by their lengths, form layers, and the shortest contact between those is S–S at 3.56 Å.", "The formation energy is relative to ferromagnetic fcc Co (lower in r²SCAN+rVV10 than its usual form), hcp Ru and orthorhombic S₈.", "No lower state came from starting with parallel or opposed spins."]}, "run_times": {"relaxation_and_ground_state": ["The learned potential PET-OMat, first guess at the structure, which DFT may not use (4 atoms): 15 s on 4 vCPUs (AMD EPYC).", "r²SCAN+rVV10 single point, 15 runs: from 8 s (4 atoms, 490 k-points, light settings) to 40 s (8 atoms, 200 k-points, spin-polarised, light settings) on 4 vCPUs (AMD EPYC), summing to 4.5 min.", "r²SCAN+rVV10 relaxation, 2 runs (4 atoms): 16 s (588 k-points, 6 steps) and 21 s (490 k-points, 8 steps) on 4 vCPUs (AMD EPYC).", "r²SCAN+rVV10 relaxation, 3 runs: from 18 s (4 atoms, 3,042 k-points, 6 steps) to 20 s (8 atoms, 245 k-points, spin-polarised, 9 steps) on 16 vCPUs (AMD EPYC), summing to 57 s.", "r²SCAN+rVV10 single point with band energies (4 atoms, 640 k-points, bands at 288 k-points): 13 s on 4 vCPUs (AMD EPYC).", "Together these used 37 vCPU-minutes."]}}